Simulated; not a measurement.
{"formula": "C17H15BrO3", "space_group": "P-1", "property": "orbital make-up of the electronic states", "method": {"name": "r²SCAN+rVV10, with Löwdin's projections of the states", "program": "our DFT code", "known_error": "In our tests on 61 crystals, our DFT code and VASP agreed within 0.05 eV on a centre and 1 point on a share nine times in ten, but another choice of orbitals often changes a share by 10 to 60% of itself, and typically moves a centre by 0.1 eV, or by 0.3 for an early metal's d and 0.7 for a metal's p."}, "notes": ["Our DFT code projects the states on free atoms' orbitals, made orthogonal by Löwdin's method, and our own script averages over energy, so counts and shares are approximate.", "A shell's centre is the mean energy of the middle 80% of its filled states, over all its element's atoms, and its marks are the means around their 10% and 90% points. Its count includes its share of the bonds, so a formally empty shell has one too.", "What a shell has below the lowest energy that is counted, as in the 2s bands of N, O and F, is left out, so its count can be short.", "Energies are from the valence-band top, and states are counted down to −12 eV. A shell may have gaps between its marks, so its centre is a mean and needn't be a level. Weight in a distant band can pull a mark far out, and the centre too.", "The shares of the highest filled and the lowest empty state are means over any states that are degenerate with them. Those within 0.3 eV can differ, since a flatter band nearby can outweigh that state.", "The rest of the states lies in shells that aren't named, such as most elements' outer s, or in no orbital, as between the atoms.", "These states are calculated without spin–orbit coupling, which would split Br 4p."], "caution": "The crystal's structure or ground state is in some doubt; see the notes after the results.", "values": {"filled_shells": {"C 2p": {"electrons_per_atom": 2.7, "centre_eV": -5.5, "lower_mark_eV": -9.6, "upper_mark_eV": -1.7}, "H 1s": {"electrons_per_atom": 0.7, "centre_eV": -6.07, "lower_mark_eV": -9.7, "upper_mark_eV": -3.5}, "O 2p": {"electrons_per_atom": 4.3, "centre_eV": -4.62, "lower_mark_eV": -8.2, "upper_mark_eV": -1.1}, "Br 4p": {"electrons_per_atom": 5.0, "centre_eV": -3.0, "lower_mark_eV": -6.2, "upper_mark_eV": -1.4}}, "shares_within_0.3_eV_of_the_valence_band_top_percent": {"C 2p": 63, "O 2p": 32, "H 1s": 3, "the rest": 1}, "shares_within_0.3_eV_of_the_conduction_band_bottom_percent": {"C 2p": 79, "O 2p": 17, "H 1s": 1, "the rest": 3}, "shares_of_the_highest_filled_state_percent": {"C 2p": 65, "O 2p": 30, "H 1s": 3, "the rest": 1}, "shares_of_the_lowest_empty_state_percent": {"C 2p": 78, "O 2p": 18, "H 1s": 1, "the rest": 3}}, "structure": {"cell": {"a": 7.678, "b": 9.597, "c": 9.907, "alpha": 73.7, "beta": 80.09, "gamma": 87.11}, "sites": [["C", "2i", 0.0232, 0.4324, 0.2157], ["C", "2i", 0.0229, 0.8538, 0.9107], ["C", "2i", 0.0511, 0.9351, 0.7679], ["C", "2i", 0.0971, 0.028, 0.2999], ["C", "2i", 0.145, 0.1902, 0.0164], ["C", "2i", 0.1597, 0.4951, 0.596], ["C", "2i", 0.1919, 0.2328, 0.6202], ["C", "2i", 0.1978, 0.6389, 0.5186], ["C", "2i", 0.2376, 0.3807, 0.5427], ["C", "2i", 0.2325, 0.9666, 0.6802], ["C", "2i", 0.2656, 0.0747, 0.2299], ["C", "2i", 0.289, 0.1555, 0.0878], ["C", "2i", 0.2826, 0.1135, 0.5997], ["C", "2i", 0.312, 0.6693, 0.3898], ["C", "2i", 0.3558, 0.4142, 0.4128], ["C", "2i", 0.3919, 0.5571, 0.3365], ["C", "2i", 0.4181, 0.5174, 0.8438], ["H", "2i", 0.079, 0.6333, 0.8006], ["H", "2i", 0.0777, 0.9639, 0.4105], ["H", "2i", 0.075, 0.2182, 0.702], ["H", "2i", 0.1103, 0.3628, 0.2827], ["H", "2i", 0.1, 0.4887, 0.1135], ["H", "2i", 0.1407, 0.727, 0.5597], ["H", "2i", 0.163, 0.2527, 0.9055], ["H", "2i", 0.342, 0.7805, 0.3285], ["H", "2i", 0.3274, 0.467, 0.9406], ["H", "2i", 0.3781, 0.0493, 0.2856], ["H", "2i", 0.3467, 0.5911, 0.7666], ["H", "2i", 0.4057, 0.1222, 0.5247], ["H", "2i", 0.4195, 0.1914, 0.0309], ["H", "2i", 0.4154, 0.3259, 0.373], ["H", "2i", 0.4825, 0.4198, 0.1315], ["O", "2i", 0.0531, 0.4559, 0.724], ["O", "2i", 0.3334, 0.8634, 0.6741], ["O", "2i", 0.5023, 0.5982, 0.2089], ["Br", "2i", 0.2144, 0.7988, 0.0139]], "relaxed_in": "r²SCAN+rVV10", "starting_structure": "a measured one from the Crystallography Open Database"}, "ground_state": {"method": "r²SCAN+rVV10", "program": "our DFT code", "energy_above_hull_meV_per_atom": 243, "magnetic_order": "none"}, "notes_on_the_results": {"notes": ["The remaining notes are on the crystal's structure and ground state.", "In our tests on crystals of molecules, so narrow a gap in r²SCAN+rVV10 was typically 25 to 40% narrower than HSE06's, which may itself be too narrow."]}, "run_times": {"this_property": ["Our DFT code, r²SCAN+rVV10 single point with density of states (72 atoms, 36 k-points, 288-point k-mesh for the density of states): 7.9 min on 16 vCPUs (Intel Xeon)."]}}